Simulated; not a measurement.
{"title": "Si in place of Al, by its depth in AlAs(001)-c(4×4)β", "sort": "surface segregation", "process": "epitaxy on AlAs from the vapour, or its doping, pretreatment or contamination", "equation": "Si (deep) + Al (shallow) → Si (shallow) + Al (deep)", "surface": "AlAs(001)-c(4×4)β: blocks of three As dimers on a whole layer of As. It is clean.", "series": [{"series": "surface segregation, as the crystal changes (dopant: Si; its sublattice: cation sites; face: (001)-c(4×4)β; cover: none)", "what_changes": "the crystal", "here": "AlAs"}, {"series": "surface segregation, as the face changes (dopant: Si; its sublattice: cation sites; crystal: AlAs; cover: none)", "what_changes": "the face", "here": "(001)-c(4×4)β"}, {"series": "surface segregation, as the dopant changes (its sublattice: cation sites; crystal: AlAs; face: (001)-c(4×4)β; cover: none)", "what_changes": "the dopant", "here": "Si"}], "method": {"slab": "The slab has 14 atomic layers, and was built at the bulk's r²SCAN+rVV10 lattice constants. Its lowest two layers are held, as is the underside's ending of H on three dangling bonds in four. The top's reconstruction and cover were chosen, and weren't tested against others. The dopant was relaxed from the lattice's sites, and from those with four neighbours in the lattice also with one bond stretched. No other form, such as an interstitial, was searched for. For this record DFT relaxed all but the 28 held atoms of the slab's 122 (Al₄₇SiAs₆₂H₁₂), in a periodic cell of 11.33 by 11.33 Å at 90° (1.28 nm²) that is 32.5 Å high.", "dft": "Plane-wave PAW DFT in our DFT code, with a cutoff of 510 eV (around which the plane waves fade out), a 2×2 mesh of k-points shifted from Γ by 0.5 and 0.5 of a step, Gaussian smearing of 0.02 eV and a dipole correction. Structures were converged on r²SCAN+rVV10's own forces, to 0.03 eV/Å unless a doubt says otherwise, by our optimiser, in which a learned potential only chooses the next point. Each energy is then a single point with a search for lower electronic states, magnetic ones included. The values in HSE06-D3(BJ), rev-vdW-DF2 and RPBE are such single points on r²SCAN+rVV10's structures, and not those methods' own minima or saddles. RPBE has no dispersion term, so can put a state that dispersion binds, as it does a large adsorbed molecule, far too high.", "search": "Each slab was relaxed by DFT from the built lattice, with no search for rebuilt forms, so a lower form may exist.", "warnings": "The optimiser's points go through the program's interface for dynamics, which can warn of a trajectory's energy whenever the search jumps to an unrelated structure. A real change of electronic state at a given structure shows against its single point, and is then listed as a doubt."}, "known_errors": ["This sort of step missed our check against measurements. Against 6 measured segregation enthalpies on Si(001) and Ge(001), r²SCAN+rVV10 was off by 0.29 eV on average (53% of their mean size), and too low in 4. On the same structures the error was 0.30 eV (53%) in HSE06-D3(BJ), 0.26 eV (47%) in rev-vdW-DF2, 0.28 eV (51%) in RPBE. Of 9 differences over 0.3 eV between those cases, r²SCAN+rVV10 had the right sign in 8, and was off by 0.39 eV (72%) on average. The references are all one laboratory's, from growth that may not have reached equilibrium, and no compound was checked.", "On our structures, mostly of non-metals, VASP's single points repeated 133 of r²SCAN+rVV10's barriers to 0.008 eV on average (1% of their mean size), and 159 reaction energies to 0.012 eV (1%). A finer k-mesh moved such values by under 0.01 eV on average (under 1%), and by 0.17 eV at most.", "Segregation energies can depend more on the k-mesh than that average, where the dopant gives a carrier. A dopant can also give its carrier to the surface's own states, and its energy then needn't have levelled off by the deep reference's layer.", "Energies are electronic ones, extrapolated to no smearing, with no zero-point, thermal or entropy terms and no spin–orbit coupling. They hold for this slab and coverage, and the slab's size wasn't varied for this case."], "values": [{"quantity": "segregation energy to the third atomic layer", "definition": "The neutral slab's energy with the Si atom there, less that with it in the ninth atomic layer, so it's negative where the shallower site is favoured. There is one Si atom to 128 Å² of the face, so neither state is the dilute bulk's. Where a layer has several such sites, the lowest counts.", "eV": {"r²SCAN+rVV10": -1.01, "HSE06-D3(BJ)": -1.01, "rev-vdW-DF2": -0.95, "RPBE": -0.97}, "agreement": "The slab's 3 methods with dispersion agree on the sign, and span 0.06 eV, or 6% of r²SCAN+rVV10's value. RPBE, without dispersion, has the same sign as r²SCAN+rVV10."}, {"quantity": "segregation energy to the fifth atomic layer", "definition": "As for the value before, at this site.", "eV": {"r²SCAN+rVV10": -0.42, "HSE06-D3(BJ)": -0.42, "rev-vdW-DF2": -0.42, "RPBE": -0.44}, "agreement": "The slab's 3 methods with dispersion agree on the sign, and span 0.00 eV, or 0% of r²SCAN+rVV10's value. RPBE, without dispersion, has the same sign as r²SCAN+rVV10."}, {"quantity": "segregation energy to the seventh atomic layer", "definition": "As for the value before, at this site.", "eV": {"r²SCAN+rVV10": -0.22, "HSE06-D3(BJ)": -0.21, "rev-vdW-DF2": -0.23, "RPBE": -0.24}, "agreement": "The slab's 3 methods with dispersion agree on the sign, and span 0.02 eV, or 9% of r²SCAN+rVV10's value. RPBE, without dispersion, has the same sign as r²SCAN+rVV10."}], "notes": ["In HSE06-D3(BJ) the total moment of 4 of the states doesn't fit the number of electrons, since levels are partly filled over the k-points. A state with a gap may lie lower in that method."], "states": {"about": "All of these are r²SCAN+rVV10's, unless a key names another method. An atom's number is its place in the cell, and a bonded neighbour is any atom within about 1.3 times the sum of the covalent radii, which at a saddle can be a mere contact. Bader's charges are left out where their basins were doubtful, and on a slab with covalent bonds between like atoms, where their signs can mislead. Löwdin's are on another scale, and are too positive by the electrons that their orbitals miss, as their mean shows. Atoms' moments are Hirshfeld's. A slab's gap and edges are those of the whole thin slab at its k-points, surface states and underside included, so they aren't the material's own. Those points omit Γ, so they can overstate even the slab's gap, and serve only to compare states. The dipole is the whole cell's, and is positive where its positive end is on top.", "each": [{"state": "Si in the third atomic layer", "formula": "Al₄₇SiAs₆₂H₁₂", "forms_relaxed_by_dft": 6, "bonded_neighbours_Å": {"Si15": "As13 2.36, As7 2.36, As23 2.37, As29 2.40"}, "loewdin_charges_e": {"Si15": 0.38, "mean of all atoms": 0.03}, "gap_eV": {"r²SCAN+rVV10": 0.0, "HSE06-D3(BJ)": 0.0}, "dipole_e_Å": -0.47, "positions_Å": "As7 3.93 1.34 24.02; As13 1.40 -1.19 24.02; Si15 2.76 -0.02 22.49; As23 1.39 1.35 21.11; As29 4.13 -1.38 21.07"}, {"state": "Si in the fifth atomic layer", "formula": "Al₄₇SiAs₆₂H₁₂", "forms_relaxed_by_dft": 6, "bonded_neighbours_Å": {"Si33": "As23 2.36, As41 2.40, As39 2.40, As25 2.40"}, "loewdin_charges_e": {"Si33": 0.4, "mean of all atoms": 0.03}, "gap_eV": {"r²SCAN+rVV10": 0.0, "HSE06-D3(BJ)": 0.0}, "dipole_e_Å": -0.72, "positions_Å": "As23 1.41 1.41 21.07; As25 4.15 4.15 21.21; Si33 2.80 2.80 19.76; As39 4.19 1.44 18.35; As41 1.43 4.18 18.36"}, {"state": "Si in the seventh atomic layer", "formula": "Al₄₇SiAs₆₂H₁₂", "forms_relaxed_by_dft": 6, "bonded_neighbours_Å": {"Si50": "As39 2.37, As42 2.38, As56 2.39, As57 2.39"}, "loewdin_charges_e": {"Si50": 0.4, "mean of all atoms": 0.03}, "gap_eV": {"r²SCAN+rVV10": 0.0, "HSE06-D3(BJ)": 0.0}, "dipole_e_Å": -0.98, "positions_Å": "As39 4.26 1.44 18.28; As42 6.98 4.14 18.28; Si50 5.62 2.79 16.88; As56 7.00 1.41 15.50; As57 4.24 4.17 15.50"}, {"state": "Si in the ninth atomic layer", "formula": "Al₄₇SiAs₆₂H₁₂", "forms_relaxed_by_dft": 6, "bonded_neighbours_Å": {"Si65": "As57 2.39, As55 2.39, As73 2.40, As71 2.41"}, "loewdin_charges_e": {"Si65": 0.38, "mean of all atoms": 0.03}, "moments_muB": {"cell": 0.0}, "gap_eV": {"r²SCAN+rVV10": 0.0, "HSE06-D3(BJ)": 0.0}, "dipole_e_Å": -0.98, "positions_Å": "As55 1.41 1.41 15.46; As57 4.16 4.17 15.42; Si65 2.79 2.78 14.06; As71 4.19 1.40 12.68; As73 1.38 4.17 12.71"}]}, "run_times": ["r²SCAN+rVV10 relaxation in our DFT code, with the learned potential PET-MAD choosing the steps, 24 runs (122 atoms): 360 to 1,992 s each on 16 vCPUs (AMD EPYC, Intel Xeon).", "r²SCAN+rVV10 single point in our DFT code, with a search for lower electronic states, 24 runs (122 atoms): 244 to 1,940 s each on 16 vCPUs (AMD EPYC, AMD EPYC 9755, Intel Xeon, Intel Xeon 6975P-C).", "rev-vdW-DF2 single point in our DFT code, with a search for lower electronic states, 4 runs (122 atoms): 139 to 769 s each on 16 vCPUs (AMD EPYC, Intel Xeon).", "RPBE single point in our DFT code, with a search for lower electronic states, 4 runs (122 atoms): 209 to 814 s each on 16 vCPUs (AMD EPYC, Intel Xeon, Intel Xeon 6975P-C).", "HSE06-D3(BJ) single point in our DFT code, with a search for lower electronic states, 4 runs (122 atoms): 32 to 64 s each on one H100."]}